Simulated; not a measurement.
{"formula": "NiPS4", "space_group": "C2/m", "property": "magnetic ground state among collinear orders", "method": {"name": "r²SCAN+rVV10", "program": "dft", "known_error": "On metals of V to Ni other than oxides and halides in our tests, it told rightly whether a magnet has a net moment or is an antiferromagnet in 82 of 96, made strong magnets' net moments 14% too large on average, and gave moments to 13 of 22 that have no magnetic order. Its competing phases and elements may have used any of our builds. Put on one zero, their energies agreed within 0.13 meV per atom in nine of ten, but about one magnetic run in fifty ended in another state."}, "notes": ["The moments are spins alone, and a site's is that within a sphere whose radius is about 0.4 of its atom's shortest bond.", "A label such as S2 counts that element's sites, in the structure's order.", "The polarisation is averaged over about 0.1 eV.", "In our tests, without rVV10, r²SCAN made most magnetic metals' net moments too large, a few by over half. A weak moment can be several times too large, and even a large one may not be real.", "Without a U, r²SCAN+rVV10 can turn an insulating sulfide or selenide with moments into a metal, as r²SCAN did GaV₄S₈ in our tests, though most such metals had no gap in HSE06 either."], "caution": "Some of these results are doubtful; see the notes after them.", "values": {"magnetic_order": "ferromagnetic", "kind_of_order_is_decided_in_this_method": false, "net_moment_μB_per_formula_unit": 1.0, "magnetisation_T": 0.11, "site_moments_μB": {"Ni": 0.7, "S2": 0.05}, "spin_polarisation_at_fermi_level_percent": 87, "whole_band_gap_of_the_insulating_spin_eV": 0.84, "list_of_orders": [{"order": "parallel spins", "energy_meV_per_magnetic_atom": 0}, {"order": "spins opposed in all of the Ni–Ni pairs at 3.25 Å, all at 5.61 Å and 1/3 at 6.51 Å", "energy_meV_per_magnetic_atom": 2.5}, {"order": "spins opposed in none of the Ni–Ni pairs at 3.25 Å, none at 5.61 Å and 2/3 at 6.51 Å", "energy_meV_per_magnetic_atom": 4.2}, {"order": "spins opposed in none of the Ni–Ni pairs at 3.25 Å, half at 5.61 Å and none at 6.51 Å", "energy_meV_per_magnetic_atom": 9.0}]}, "structure": {"cell": {"a": 12.619, "b": 3.256, "c": 5.602, "beta": 115.15}, "sites": [["Ni", "2a", 0, 0, 0], ["P", "2d", 0, 0.5, 0.5], ["S", "4i", 0.1144, 0, 0.7747], ["S", "4i", 0.3901, 0, 0.716]], "relaxed_in": "r²SCAN+rVV10", "starting_structure": "a calculated one from the Alexandria database"}, "ground_state": {"method": "r²SCAN+rVV10", "program": "dft", "energy_above_hull_meV_per_atom": 94}, "notes_on_the_results": {"notes": ["By their coarse meshes of k-points, the list's energies can be several meV off.", "The magnetic order is undecided, since the lowest states are too close to rank with confidence. One of them has opposed spins and no net moment, and the values are for another.", "This is the lowest state found from 13 collinear starts. The list's distances and energies, per Ni, are from rougher runs with fewer k-points, on the structure relaxed from parallel spins. With the two compared states relaxed and with the full k-points, the best other state lies 3.4 meV per Ni higher. The list leaves out further states, from +26 up.", "It is a half-metal, with its gap in the minority spin. The polarisation's average reaches an edge of that gap, so the polarisation isn't a half-metal's 100% in the other spin, and the crystal may only be near one."]}}